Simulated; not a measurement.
{"formula": "TiCo4Sn", "space_group": "F-43m", "property": "magnetocrystalline anisotropy and orbital moments", "method": {"name": "r²SCAN with spin–orbit coupling, by second variation with a local stand-in for r²SCAN's exchange–correlation kernel in the spins' response", "program": "dft", "known_error": "We haven't tested its orbital moments against measurements."}, "notes": ["Orbital moments are means over a site's atoms, within atomic spheres, in second variation, and positive where parallel to the atom's spin.", "The finest k-mesh has 512 points, with 55 empty bands and a smearing of 0.1 eV.", "The remaining notes are on the crystal's structure and ground state.", "r²SCAN puts the magnetic metals Cr, Fe and Co too low in energy beside many of their compounds, so one that has been made can seem unstable, most of all where that element is among its competing phases.", "r²SCAN can give a metal moments that are too large, or that the real one lacks, and can choose the wrong order."], "values": {"anisotropy_constant_MJ_per_m3": null, "spin_magnetisation_T": 0.89, "orbital_moments_μB": {"spins along a": {"Ti": -0.022, "Co": 0.079}}}, "structure": {"cell": {"a": 6.805}, "sites": [["Ti", "4a", 0, 0, 0], ["Co", "16e", 0.6258, 0.6258, 0.6258], ["Sn", "4c", 0.25, 0.25, 0.25]], "relaxed_in": "r²SCAN", "starting_structure": "a calculated one from the Alexandria database"}, "ground_state": {"method": "r²SCAN", "program": "dft", "energy_above_hull_meV_per_atom": 133, "magnetic_order": "ferrimagnetic"}, "notes_on_the_results": {"notes": ["Spin–orbit coupling is added to the collinear state by second variation. In r²SCAN the spin moments within atomic spheres are Ti −0.74, Co 1.81, Sn 0.05 μB.", "The crystal and its order are cubic, so to second order in the coupling no direction is favoured. The fourth-order constant that is left isn't calculated. In a metal it is usually some hundredths of a MJ/m³, but can be much more where an atom has a large orbital moment."]}, "run_times": {"this_property": ["r²SCAN single point with force-theorem magnetic anisotropy (6 atoms, 8×8×8 k-mesh, spin-polarised): 59 s on 4 vCPUs (Intel Xeon)."]}}